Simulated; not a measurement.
{"formula": "GdTa3O9", "space_group": "P-1", "property": "Bader charges", "method": {"name": "r²SCAN, with Bader's analysis of the density", "program": "our DFT code", "known_error": "In our tests on over 100 crystals, our DFT code's and VASP's mean charges of an element differed by 0.01 e in the median, and by about 0.3 e at most, in perchlorates, where our DFT code's match a calculation with all the electrons."}, "notes": ["Sites are numbered by element in the order of the structure's list, and are given only where an element's atoms differ by 0.05 e or more.", "A Bader charge is not an oxidation state: in a salt it's usually smaller, and in an alloy it also counts how the atoms share the space.", "Our own script averages the atoms' charges, and gives any maximum of the density on a bond between two like atoms of a non-metal or metalloid to those atoms.", "The values leave out spin–orbit coupling.", "The remaining notes are on the crystal's structure and ground state.", "In a wide-gap oxide of Ti, V, Nb, Ta, Mo or W, the gap in r²SCAN is typically 0 to 15% below the measured edge of absorption, by our tests.", "r²SCAN can choose the wrong magnetic order, or give one to a crystal that really has none."], "caution": "The crystal's structure or ground state is in some doubt; see the notes after the results.", "values": {"mean_charges_e": {"Gd": 2.19, "Ta": 3.07, "O": -1.27}, "charges_of_unlike_sites_e": {"O1": -1.33, "O2": -1.34, "O3": -1.28, "O4": -1.25, "O5": -1.28, "O6": -1.25, "O7": -1.35, "O8": -1.2, "O9": -1.2, "O10": -1.2, "O11": -1.35, "O12": -1.28, "O13": -1.22, "O14": -1.26, "O15": -1.25, "O16": -1.21, "O17": -1.28, "O18": -1.28}, "mean_basin_volumes_Å3": {"Gd": 13.8, "Ta": 9.1, "O": 14.5}}, "structure": {"cell": {"a": 5.456, "b": 9.475, "c": 13.514, "alpha": 89.17, "beta": 90.29, "gamma": 89.99}, "sites": [["Gd", "2i", 0.2519, 0.0828, 0.4196], ["Gd", "2i", 0.2545, 0.4196, 0.0784], ["Ta", "2i", 0.2478, 0.4197, 0.3312], ["Ta", "2i", 0.245, 0.0796, 0.1698], ["Ta", "2i", 0.2529, 0.0899, 0.6701], ["Ta", "2i", 0.2554, 0.731, 0.4993], ["Ta", "2i", 0.2564, 0.7684, -0.0001], ["Ta", "2i", 0.249, 0.4111, 0.829], ["O", "2i", 0.0224, 0.6269, 0.0701], ["O", "2i", 0.0229, 0.876, 0.4309], ["O", "2i", 0.0354, 0.2067, 0.0886], ["O", "2i", -0.0204, 0.0311, 0.2647], ["O", "2i", 0.0373, 0.2978, 0.4152], ["O", "2i", -0.0124, 0.4633, 0.2315], ["O", "2i", 0.3252, 0.9254, 0.5732], ["O", "2i", 0.1853, 0.5868, 0.4087], ["O", "2i", 0.1868, 0.9176, 0.0858], ["O", "2i", 0.1925, 0.2537, 0.7471], ["O", "2i", 0.3227, 0.5712, 0.931], ["O", "2i", 0.3024, 0.243, 0.257], ["O", "2i", 0.5288, 0.1441, 0.0928], ["O", "2i", 0.4577, 0.5167, 0.2312], ["O", "2i", 0.4517, -0.0278, 0.2661], ["O", "2i", 0.5351, 0.3661, 0.4104], ["O", "2i", 0.4584, 0.3042, 0.9269], ["O", "2i", 0.5436, 0.8056, 0.4302]], "relaxed_in": "r²SCAN", "starting_structure": "a calculated one from the Materials Project"}, "ground_state": {"method": "r²SCAN", "program": "our DFT code", "energy_above_hull_meV_per_atom": 25, "magnetic_order": "antiferromagnetic", "kind_of_order_is_decided_in_this_method": false}, "notes_on_the_results": {"notes": ["The remaining notes are on the crystal's structure and ground state.", "The crystal's relaxation moved far from the starting structure.", "The crystal lies 25 meV per atom above another structure of this formula, one from the Materials Project in space group P2_1/m.", "The magnetic order is undecided, since the lowest states are too close to rank with confidence."]}, "run_times": {"this_property": ["Our DFT code, r²SCAN single point with Bader charges (52 atoms, 60 k-points, spin-polarised): 5.4 min on 16 vCPUs (AMD EPYC)."]}}